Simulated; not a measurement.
{"step": "HCOOH* → HCOO* + H*", "covered_by": "O*, 10 in the cell, or 9.8 a nm²", "face": "Ru(0001)", "about": "Part of a network of reactions for the thermal atomic layer deposition of Ru on itself. The slab was cut from the crystal at rev-vdW-DF2's lattice (a = 2.711, c = 4.276 Å), and is 6.4 Å thick, with its lowest 50% of atoms held. In rev-vdW-DF2's tests of this slab with Cl, CO and an adatom, a finer k-mesh than the energies' moved an energy of adsorption by up to 0.01 eV (0.5%), a wider cell (where the site was the same) by 0.01 eV (0.6%), and more held layers by 0.07 eV (3.3%), where the percentages are of those energies' mean size.", "method": "Plane-wave PAW DFT in our DFT code. rev-vdW-DF2 made the structures and vibrations, from starts that learned potentials proposed, and r²SCAN+rVV10, optB88-vdW and RPBE are single points on those structures. optB88-vdW is close kin to rev-vdW-DF2, so their agreement shows little. RPBE has no dispersion, so it binds large fragments too weakly, to the slab and to each other. A star marks what is adsorbed. Energies are electronic, with no zero-point energy unless they say so. PET-MAD ran with D3 dispersion. The slab is Ru64, with its lowest 32 atoms held, in a cell of 1.02 nm² by 22.5 Å, with a dipole correction. Its k-mesh is 2×2 shifted for structures and 3×3 shifted for energies, which are extrapolated from a Gaussian smearing of 0.2 eV. Each energy had a search for lower electronic states. rev-vdW-DF2's also tested for a magnet, and the other methods have spin only where it found one. In a bond or a structure the slab's atoms are marked (s) and the layer's (l), and z is from the slab's highest atom under the layer alone. Atoms count as bonded within 1.22 times the sum of their covalent radii plus 0.1 Å, and hollows of different stacking aren't told apart. Wavenumbers are with the slab held still, so by the reduced mass the stretch of a bond to one of its atoms is too low, by up to about half where that atom is much the lighter. The layer is held still too, so the stretch of a heavy atom's bond to one of its light atoms can be several times too low. The layer's copies are spectators, and whatever the equation names is added to them. Every structure has that same count, which stay whole on the slab but are arranged anew, and its energy is taken against the layer alone, as its own search arranged it, which needn't be the lowest way. What is added can squeeze the spectators into the rest of a small cell, which can cost more than on a wide face at this coverage. Only a metal atom that is added, bare or in a complex, may bond to spectators, and not if one of its ligands is their like. Any other bond to one counts as another species, and so as another step. Whether such a layer would form, or last at a process's temperature, isn't tested here. Each reactant and product is at its lowest found, in a cell of its own with the whole layer.", "the_layer_alone_in_rev-vdW-DF2": {"copies_by_their_bonds": {"O to 3 Ru": 10}}, "search": "The learned potential PET-MAD began 18 scans and 40 guesses with the bonds half made, tried tops in 80 further arrangements of the spectators, and refined the lowest. DFT tried 3 of its lowest paths, and a lower one may exist. Moves between sites, of the spectators too, are taken to be faster than the step.", "known_errors": ["Against 15 barriers of small molecules on Ru, Rh, Ir and NiAl, derived from measurements (three are those of functionals that match molecular beams, one of them RPBE), the mean absolute error was 0.41 eV (46% of the mean size) in rev-vdW-DF2, 0.50 (55%) in r²SCAN+rVV10, 0.35 (39%) in optB88-vdW and 0.16 (18%) in RPBE. On average rev-vdW-DF2 put the 7 from the gas 0.56 eV (77%) too low, the 5 splittings on the surface 0.29 eV (31%) too low and the 3 recombinations 0.28 eV (22%) too high. In rev-vdW-DF2, 29 differences between them of over 0.2 eV (0.87 on average) were 58% off, and 86% had the right sign. So rev-vdW-DF2 missed our pass mark (0.2 eV and 25%, with differences under 50% off and 85% right in sign). RPBE met it. Trends between faces are barely tested. No measured case had a halogen, a precursor or a large ligand, or was on Mo or a silicide.", "That check is of clean faces. Among spectators only two values were checked, water's binding among O on Ru and CO's barrier to burning among O on Rh (with 0.44 of a layer, against the measured 0.5), and the mean absolute error was 0.18 eV (20% of the mean size) in rev-vdW-DF2, 0.33 (37%) in r²SCAN+rVV10, 0.18 (21%) in optB88-vdW and 0.27 (30%) in RPBE. These are too few for a pass.", "A lower arrangement may exist. A fragment that is no step's reactant has seldom had such a start.", "Of 161 random states and tops on covered faces, a search twice as long from another seed found one lower by over 0.1 eV for 29 (18%), by 1.12 eV at most, and only a higher one for 25. It found one for 1 of the 2 that had none.", "In 14 random cases with no spin in the narrower cells, VASP's r²SCAN+rVV10 gave the saddles' heights over their two ends within 0.008 eV of this program's on average (1.0% of their mean size), and 0.04 eV at worst."], "outcome": "The top is a saddle that was converged on DFT's forces, with a negative curvature along its mode. DFT relaxations from its two sides gave the structures before and after it. Those could stop at 0.05 eV/Å, so either may be a shelf and no true minimum.", "top_above_the_reactants_eV": {"covered": {"rev-vdW-DF2": 0.71, "r²SCAN+rVV10": 0.83, "optB88-vdW": 0.74, "RPBE": 0.79, "range": "0.12 eV, 16% of their mean size (0.12 eV without RPBE)"}, "clean": {"rev-vdW-DF2": 0.31, "r²SCAN+rVV10": 0.32, "optB88-vdW": 0.33, "RPBE": 0.39}}, "top_above_the_free_molecule_eV": {"covered": {"rev-vdW-DF2": -0.21, "r²SCAN+rVV10": -0.38, "optB88-vdW": -0.22, "RPBE": 0.68, "range": "1.06 eV, 285% of their mean size (0.17 eV without RPBE)", "signs": "differ, but only by RPBE's"}, "clean": {"rev-vdW-DF2": -0.53, "r²SCAN+rVV10": -0.7, "optB88-vdW": -0.54, "RPBE": 0.2}}, "top_above_the_products_eV": {"covered": {"rev-vdW-DF2": 1.06, "r²SCAN+rVV10": 1.21, "optB88-vdW": 1.05, "RPBE": 0.92, "range": "0.29 eV, 27% of their mean size (0.16 eV without RPBE)"}, "clean": {"rev-vdW-DF2": 1.39, "r²SCAN+rVV10": 1.55, "optB88-vdW": 1.39, "RPBE": 1.24}}, "reaction_energy_eV": {"covered": {"rev-vdW-DF2": -0.35, "r²SCAN+rVV10": -0.38, "optB88-vdW": -0.31, "RPBE": -0.13, "range": "0.25 eV, 85% of their mean size (0.07 eV without RPBE)", "signs": "agree"}, "clean": {"rev-vdW-DF2": -1.07, "r²SCAN+rVV10": -1.23, "optB88-vdW": -1.06, "RPBE": -0.86}}, "rise_of_the_top_from_the_clean_face_eV": {"rev-vdW-DF2": 0.32, "r²SCAN+rVV10": 0.32, "optB88-vdW": 0.31, "RPBE": 0.48, "range": "0.17 eV, 48% of their mean size (0.01 eV without RPBE)", "signs": "agree"}, "rates": {"about": "By transition-state theory, at kT/h over the highest in free energy of the top and the two sides, with no tunnelling, diffusion or count of equivalent paths. Where two fragments meet, a constant is per site, and is to be multiplied by both coverages. The adsorbate's atoms vibrate harmonically on a rigid slab, with imaginary modes and those under 50 cm⁻¹ raised to that, which understates the entropy of what is loosely bound. They leave out the layer's own vibrations and the entropy of its arrangements.", "°C": [200, 300, 400], "forward": {"rev-vdW-DF2_zero_point_change_to_the_top_eV": -0.17, "rev-vdW-DF2_prefactor_over_the_top_at_300_°C_per_s": "1.7e+12", "log10_rate_constant_per_s": {"rev-vdW-DF2": [6.5, 7.5, 8.2], "r²SCAN+rVV10": [5.2, 6.4, 7.3], "optB88-vdW": [6.1, 7.2, 8.0], "RPBE": [5.6, 6.8, 7.6], "range": [1.3, 1.1, 0.9], "range_without_RPBE": [1.3, 1.1, 0.9]}}, "backward": {"rev-vdW-DF2_zero_point_change_to_the_top_eV": -0.06, "rev-vdW-DF2_prefactor_over_the_top_at_300_°C_per_s": "1.5e+13", "log10_rate_constant_per_s": {"rev-vdW-DF2": [2.5, 4.4, 5.8], "r²SCAN+rVV10": [0.9, 3.1, 4.7], "optB88-vdW": [2.6, 4.5, 5.8], "RPBE": [4.0, 5.7, 6.8], "range": [3.1, 2.6, 2.1], "range_without_RPBE": [1.7, 1.4, 1.1]}}, "from_the_gas": {"about": "Of an ideal gas that is trapped at every collision, and then either leaves or takes this step, on 15 sites a nm². It assumes a free way to where the path begins, which may be a ready hole in the layer, so the real chance may be orders of magnitude lower.", "collisions_per_site_and_s_at_10_Pa": [12000.0, 11000.0, 10000.0], "log10_chance_per_collision_if_the_way_in_is_free": {"rev-vdW-DF2": [-1.2, -1.7, -2.0], "r²SCAN+rVV10": [-0.1, -0.4, -0.8], "optB88-vdW": [-1.1, -1.6, -1.9], "RPBE": [-10.7, -9.5, -8.7], "range": [10.6, 9.1, 7.9], "range_without_RPBE": [1.1, 1.3, 1.2]}}}, "in_rev-vdW-DF2": {"apart": {"HCOOH*": "O to 1 Ru", "H*": "H to 3 Ru", "HCOO*": "O to 1 Ru (×2)"}, "along_the_path": {"before": {"eV_against_the_top_on_the_structures_mesh": -0.69, "parting_O4–H5_Å": 1.01, "bonded": "O to 1 Ru"}, "top": {"eV_against_the_top_on_the_structures_mesh": 0.0, "parting_O4–H5_Å": 1.76, "bonded": "O to 1 Ru; H to 2 Ru"}, "after": {"eV_against_the_top_on_the_structures_mesh": -0.46, "parting_O4–H5_Å": 2.31, "bonded": "O to 1 Ru (×2); H to 3 Ru"}}, "at_the_top": {"bonds_to_the_slab_Å": {"O1–Ru(s)": [2.05], "H5–Ru(s)": [1.76, 1.87]}, "own_bonds_Å": {"O1–C2": 1.29, "C2–H3": 1.11, "C2–O4": 1.24}, "bader_charge_e": -0.49, "bader_charges_e": {"O1": -1.07, "C2": 1.58, "H3": 0.1, "O4": -1.07, "H5": -0.01}, "work_function_eV": {"the_layer_alone": 6.38, "with_it": 6.25}, "wavenumbers_cm-1": "99i 95 112 170 274 336 444 727 804 972 1116 1255 1306 1554 2917", "to_the_nearest_spectators_Å": ["H5–O(l) 2.65", "O4–O(l) 2.88", "O1–O(l) 2.92"], "structure_Å": "O1 0.00 0.00 1.93; C2 0.88 -0.14 2.86; H3 0.47 0.06 3.87; O4 2.07 -0.45 2.73; H5 2.14 -1.33 1.20; Ru(s) 0.27 -0.14 -0.10; Ru(s) 1.58 -2.40 -0.07; Ru(s) 2.87 -0.15 -0.05; O(l) 1.61 -3.93 1.18; O(l) 4.24 0.60 1.15; O(l) -2.47 1.44 1.34"}}, "doubts": ["The barrier to getting through the layer from the gas has no estimate here, and may be what limits this step."], "run_times": ["a search for a fragment's layers with the learned potential PET-MAD (82 atoms): 707 s on 16 vCPUs (AMD EPYC).", "anneals by molecular dynamics, and relaxations with a learned potential, and not DFT (74 atoms): 107 s on one shared H100.", "relaxations with a learned potential, and not DFT (74 atoms): 1 s on one shared H100.", "rev-vdW-DF2 relaxation of a slab in our DFT code, 4 runs (74 atoms): 36 to 42 s each on 16 vCPUs (AMD EPYC).", "rev-vdW-DF2 single point on a slab in our DFT code, with a search for lower electronic states, 3 runs (74 to 79 atoms): 18 to 599 s each on 16 vCPUs (AMD EPYC, Intel Xeon).", "a search for a fragment's poses with the learned potential PET-MAD (69 atoms): 489 s on 16 vCPUs (AMD EPYC).", "a search for a step's saddles with the learned potential PET-MAD, 2 runs (69 to 79 atoms): 1,134 to 1,504 s each on 16 vCPUs (AMD EPYC).", "a search for a fragment's poses among spectators with the learned potential PET-MAD (79 atoms): 262 s on 16 vCPUs (Intel Xeon).", "rev-vdW-DF2 search for a saddle and its ends in our DFT code, with the learned potential PET-MAD choosing the steps (79 atoms): 1,162 s on 16 vCPUs (Intel Xeon).", "r²SCAN+rVV10 single point on a slab in our DFT code, with a search for lower electronic states, 2 runs (74 to 79 atoms): 125 to 268 s each on 16 vCPUs (AMD EPYC, Intel Xeon).", "optB88-vdW single point on a slab in our DFT code, with a search for lower electronic states, 2 runs (74 to 79 atoms): 40 to 156 s each on 16 vCPUs (AMD EPYC, Intel Xeon).", "RPBE single point on a slab in our DFT code, with a search for lower electronic states, 2 runs (74 to 79 atoms): 33 to 44 s each on 16 vCPUs (AMD EPYC).", "rev-vdW-DF2 force constants of an adsorbate by finite differences in our DFT code (79 atoms): 1,078 s on 16 vCPUs (Intel Xeon)."]}